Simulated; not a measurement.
{"formula": "Zr2Cu2Al3", "space_group": "Cmcm", "property": "orbital make-up of the electronic states", "method": {"name": "r²SCAN, with Löwdin's projections of the states", "program": "our DFT code", "known_error": "In our tests on 61 crystals, our DFT code and VASP agreed within 0.05 eV on a centre and 1 point on a share nine times in ten, but another choice of orbitals often changes a share by 10 to 60% of itself, and typically moves a centre by 0.1 eV, or by 0.3 for an early metal's d and 0.7 for a metal's p."}, "notes": ["Our DFT code projects the states on free atoms' orbitals, made orthogonal by Löwdin's method, and our own script averages over energy, so counts and shares are approximate.", "A shell's centre is the mean energy of the middle 80% of its filled states, over all its element's atoms, and its marks are the means around their 10% and 90% points. Its count includes its share of the bonds, so a formally empty shell has one too.", "Energies are from the Fermi level, and states are counted down to −12 eV, or −17 for Zr 4d and Al 3p. A shell may have gaps between its marks, so its centre is a mean and needn't be a level. Weight in a distant band can pull a mark far out, and the centre too.", "Densities of states are of both spins, and are converged to about 5%, except beside narrow peaks and in dips. Those at the Fermi level are averaged over about 0.1 eV, so beside a steep edge they take in its tail.", "The rest of the states lies in shells that aren't named, such as most elements' outer s, or in no orbital, as between the atoms. Most metals' empty p shells aren't projected on, so their neighbours' counts and shares take in part of that weight."], "structure": {"cell": {"a": 4.122, "b": 17.638, "c": 6.476}, "sites": [["Zr", "4c", 0, 0.0372, 0.25], ["Zr", "4c", 0, 0.8422, 0.25], ["Cu", "8f", 0, 0.3008, 0.5487], ["Al", "4c", 0, 0.2113, 0.25], ["Al", "8f", 0, 0.4322, 0.054]], "relaxed_in": "r²SCAN", "starting_structure": "a calculated one from the Alexandria database"}, "values": {"filled_shells": {"Zr 4d": {"electrons_per_atom": 3.1, "centre_eV": -1.78, "lower_mark_eV": -5.1, "upper_mark_eV": -0.4}, "Cu 3d": {"electrons_per_atom": 9.7, "centre_eV": -3.5, "lower_mark_eV": -4.3, "upper_mark_eV": -2.5}, "Al 3p": {"electrons_per_atom": 2.5, "centre_eV": -2.65, "lower_mark_eV": -6.1, "upper_mark_eV": -0.6}}, "states_at_the_fermi_level_per_eV_per_atom": 0.29, "mean_states_per_eV_per_atom_in_ranges_from_the_fermi_level": {"−1.5 to 0 eV": 0.7, "−0.3 to 0 eV": 0.38, "0 to 0.3 eV": 0.26, "0 to 1.5 eV": 0.4}, "shares_at_the_fermi_level_percent": {"Zr 4d": 53, "Al 3p": 29, "Cu 3d": 9, "the rest": 9}, "states_at_the_fermi_level_per_eV_per_atom_of_its_element": {"Zr 4d": 0.54, "Cu 3d": 0.092, "Al 3p": 0.19}}, "ground_state": {"method": "r²SCAN", "program": "our DFT code", "energy_above_hull_meV_per_atom": 108, "magnetic_order": "none"}, "notes_on_the_results": {"notes": ["Within 1.5 eV of the Fermi level the density of states, per eV and atom and averaged over about 0.1 eV, is highest (0.93) at −0.55 eV. It stays above half of that from −2.08 to −0.33 eV, which reaches beyond those 1.5 eV. Within 1.5 eV of the Fermi level it is lowest (0.26) at +0.25 eV."]}, "run_times": {"this_property": ["Our DFT code, r²SCAN single point with density of states (14 atoms, 486 k-points, 2,560-point k-mesh for the density of states): 32 s on 16 vCPUs (AMD EPYC)."]}}